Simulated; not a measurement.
{"formula": "CmCl3", "space_group": "P6_3/m", "property": "band gap", "method": {"name": "HSE06, without phonons or spin–orbit coupling, but for the values that name the coupling", "program": "dft", "known_error": "We have no test on such magnets, and in our tests on four magnetic dioxides of actinides HSE06 missed the measured gap by 0.3 eV on average."}, "notes": ["Whether the gap is direct is judged in the zone of the magnetic cell, which is twice as large as the crystal's primitive cell and folds its bands.", "That is with the moments along c, and is only an estimate, since a magnet's band edges may be other states in the two methods.", "The remaining notes are on the crystal's structure and ground state.", "Nearly all the compounds of Cm from which the hull is built are copies of like elements' compounds, so a missing competing phase is likelier than usual.", "r²SCAN can choose the wrong magnetic order, or give one to a crystal that really has none."], "values": {"band_gap_eV": 5.57, "gap_type": "indirect", "least_direct_gap_eV": 5.61, "band_gap_with_spin_orbit_eV": 5.26}, "structure": {"cell": {"a": 7.446, "c": 4.196}, "sites": [["Cm", "2c", "1/3", "2/3", 0.25], ["Cl", "6h", 0.3902, 0.0869, 0.25]], "relaxed_in": "r²SCAN", "starting_structure": "a measured one from the Crystallography Open Database"}, "ground_state": {"method": "r²SCAN", "program": "dft", "energy_above_hull_meV_per_atom": 0, "band_gap_eV": 3.85, "band_gap_with_spin_orbit_eV": 3.54, "magnetic_order": "antiferromagnetic"}, "notes_on_the_results": {"notes": ["The gap with spin–orbit coupling is HSE06's, less the 0.31 eV that the coupling takes from the gap in r²SCAN on this structure."]}, "run_times": {"this_property": ["HSE06 single point with band energies (16 atoms, 3×3×3 k-mesh, bands at 5 k-points, spin-polarised): 4.6 min on 16 vCPUs (AMD EPYC)."]}}